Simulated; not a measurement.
{"material": "P4₁2₁2 SiO₂(001) on Im-3m Nb(100)", "what": "A dielectric film's permittivity, and the inverse capacitance of its ideal interface, calculated in r²SCAN+rVV10", "check_against_measurements": "The interface capacitance from this method failed its check against measurements, so it is only an ideal, abrupt interface's and shouldn't be taken for a real device's. On six measured capacitors it did worse than guessing, being about 60 m²/F too low for two of amorphous Al₂O₃, for which sapphire stood in, and from 7 too low to 9 too high for the others. The permittivities were far better than guessing, but also missed the bars that were set beforehand: the static one through a few crystals with soft modes, and the electronic one narrowly.", "cell": {"method": "Both lattices are from r²SCAN+rVV10 in VASP, and the electrode is strained to fit the film. This is the pair's smallest fit, whose faces needn't be those that would grow. The learned potential PET-MAD, with D3's dispersion, relaxed 32 placings and chose the endings and how the two lie. r²SCAN+rVV10 in our DFT code then relaxed the stack to 0.01 eV/Å, within any symmetry that it nearly had, and with the electrode's last 3 Å held where that potential left it. The DFT runs have no spin. It wasn't searched for unstable modes, and nothing tests whether the two would react.", "film": {"bulk_lattice_lengths_A": [4.954, 4.954, 6.855], "atoms": 90, "thickness_between_outer_atoms_A": 25.6, "plane_at_the_interface_before_relaxing": "2 O"}, "electrode": {"bulk_lattice_lengths_A": [3.294, 3.294, 3.294], "atoms": 30, "thickness_between_outer_atoms_A": 8.9, "plane_at_the_interface_before_relaxing": "5 Nb", "strain_in_the_plane": "−4.9% and −4.9%"}, "shortest_distance_across": "2.09 Å, from the electrode's Nb to the film's O"}, "definitions": "The permittivity is along the film's normal. For a film of thickness t, 1/C per area is t/(ε ε₀) plus this one interface's inverse capacitance, and a capacitor's other interface adds its own. t counts from where the film would begin if all its atoms had the density of its middle, and each Å by which that plane is moved into the film adds 11.29/ε m²/F. A negative value only means that the film acts thinner than t. The added oxide thickness is the same quantity in Å of SiO₂. The electrode's imperfect screening is included. A small part of that, the Fermi level's rise within its bands, was worked out from its levels outside the program. Here t counts from 1.00 Å above the electrode's highest atom. Our DFT code's own output counts t from the input's dielectric_boundary, midway between the two sides, and lacks that small part, so it prints another value.", "with_relaxed_ions": {"method": "r²SCAN+rVV10, on 4×4 k-points with 0.15 eV of Gaussian smearing. A charged sheet over the film draws in 3×10¹² electrons per cm², and the values come from a straight line through the potential's change in the film. The ions relax in its field, at 0 K, with the film free along its normal and in shear but clamped in its plane. Constant forces cancel those that the first relaxation left.", "program": "Our DFT code (PAW, 500 eV)", "known_error": "The permittivity was a median of 4% from measurements at room temperature, on 39 crystals, but four of the five measured above 30 came out 18 to 110% too high. The inverse capacitance failed its check, and in trials on about 40 stacks a thicker film, a tighter relaxation or an electrode's finer k-mesh moved it by up to 0.8 m²/F, but for one that then fell into another structure.", "warnings": ["Some of these results are doubtful; see the notes after them."], "errors_from_the_lines_bend_and_any_leak_alone": {"permittivity": 0.04, "inverse_capacitance_m2_per_F": 0.4}, "static_permittivity": 3.88, "inverse_interface_capacitance_m2_per_F": -2.2, "added_oxide_thickness_A": -0.8, "notes_on_the_results": {"warnings": ["The gate stack's results may be far off because 0.3% of the carriers leaked into the film. Try fewer carriers or a smaller smearing width. If the film atoms closest to the channel are conducting, move dielectric_boundary past them."]}}, "with_frozen_ions": {"method": "r²SCAN+rVV10, on 4×4 k-points with 0.15 eV of Gaussian smearing. A charged sheet over the film draws in 3×10¹² electrons per cm², and the values come from a straight line through the potential's change in the film. The ions are frozen.", "program": "Our DFT code (PAW, 500 eV)", "known_error": "The permittivity was 5% too high on average, against 36 measured crystals. This inverse capacitance wasn't compared with measurements. A k-mesh twice as fine moved it by up to 0.3 m²/F on ten electrodes. VASP repeated it within 0.5 on five of the six stacks that had a value in both codes.", "warnings": ["Some of these results are doubtful; see the notes after them."], "errors_from_the_lines_bend_and_any_leak_alone": {"permittivity": 0.002, "inverse_capacitance_m2_per_F": 0.05}, "electronic_permittivity": 2.25, "inverse_interface_capacitance_m2_per_F": -1.8, "added_oxide_thickness_A": -0.6, "notes_on_the_results": {"warnings": ["The gate stack's results may be far off because 0.3% of the carriers leaked into the film. Try fewer carriers or a smaller smearing width. If the film atoms closest to the channel are conducting, move dielectric_boundary past them."]}}, "bulk_crystal": {"method": "The dielectric response of the film's bulk crystal in r²SCAN+rVV10, along the film's normal, at 0 K and in a fixed cell", "program": "our DFT code", "known_error": "Against measurements, the electronic value was 5% too high on average (41 crystals). The static one was a median of 5% off (43), but up to 60% too high where a mode is soft, and over three times too high in rutile.", "pressure_at_this_lattice_GPa": -0.6, "static_permittivity": 3.85, "electronic_permittivity": 2.24}, "structure": {"about": "As relaxed above. The first 90 atoms are the film's.", "cell_in_the_plane_A": [[4.954, 4.954], [-4.954, 4.954]], "symbols": "O Si O O Si O O Si O O Si O O Si O O Si O O Si O O Si O O Si O O Si O O Si O O Si O O Si O O Si O O Si O O Si O O Si O O Si O O Si O O Si O O Si O O Si O O Si O O Si O O Si O O Si O O Si O O Si O O Si O O Si O Nb Nb Nb Nb Nb Nb Nb Nb Nb Nb Nb Nb Nb Nb Nb Nb Nb Nb Nb Nb Nb Nb Nb Nb Nb Nb Nb Nb Nb Nb", "positions_A": "-1.22 5.77 40.21; -2.72 5.81 39.92; 1.09 4.65 40.21; 1.44 2.16 39.57; 1.50 3.71 39.01; 3.01 3.91 38.47; 0.51 3.79 37.73; 3.86 4.10 37.11; -1.33 5.46 36.80; -1.52 7.96 36.00; -1.65 6.43 35.53; -3.16 6.17 35.02; -0.64 6.14 34.30; 0.93 0.96 33.67; 1.17 4.47 33.37; 1.34 1.99 32.51; 1.50 3.54 32.09; 3.03 3.78 31.62; 0.53 3.89 30.85; 3.89 4.05 30.28; -1.31 5.53 29.93; -1.49 8.01 29.09; -1.64 6.46 28.65; -3.15 6.19 28.16; -0.65 6.14 27.42; 0.88 0.97 26.85; 1.24 4.46 26.65; 1.24 2.01 25.67; 1.50 3.56 25.33; 3.03 3.73 24.83; 0.53 4.05 24.14; 3.85 4.00 23.47; -1.34 5.53 23.08; -1.59 7.99 22.27; -1.65 6.45 21.79; -3.10 6.07 21.20; -0.56 6.20 20.62; 0.84 1.03 19.94; 1.50 4.64 19.98; 1.10 2.25 18.94; 1.56 3.76 18.64; 3.04 3.74 18.01; 0.49 4.43 17.60; -1.38 8.27 16.49; -1.76 6.64 16.29; 0.72 6.92 41.78; 0.45 6.14 40.51; -3.57 4.50 39.82; 0.80 6.90 39.06; -3.58 3.36 38.63; -2.04 3.29 38.14; 0.48 8.92 37.43; -0.97 3.91 37.10; 3.60 5.58 36.54; -1.06 3.09 35.71; -1.53 1.61 35.28; 1.87 6.57 34.85; -0.64 1.12 34.02; 0.86 6.02 33.72; -3.77 4.41 33.16; 1.02 6.88 32.36; -3.54 3.43 31.91; -1.99 3.48 31.47; 0.50 8.81 30.64; -0.99 4.00 30.31; 3.66 5.57 29.81; -1.14 3.10 28.98; -1.55 1.60 28.55; 1.84 6.53 28.15; -0.67 1.14 27.28; 0.89 6.01 26.95; -3.84 4.43 26.31; 1.12 6.87 25.61; -3.55 3.42 25.09; -2.00 3.51 24.64; 0.46 8.71 23.81; -0.96 4.04 23.53; 3.63 5.54 23.03; -0.94 3.07 22.24; -1.49 1.62 21.80; 1.90 6.76 21.42; -0.67 1.10 20.51; 1.00 6.16 20.22; -3.95 4.62 19.12; 1.19 6.99 18.84; 1.37 8.39 18.10; -2.05 3.58 17.62; 0.35 8.40 16.78; -0.71 3.82 16.69; -0.18 2.30 16.18; -0.55 0.78 6.00; -1.55 2.76 7.65; -0.56 0.78 9.36; -1.54 2.74 11.16; -0.55 0.76 12.83; -1.42 2.69 14.47; -2.54 4.74 6.00; 1.43 1.77 7.65; -2.54 4.74 9.36; 1.44 1.77 11.11; -2.54 4.78 12.84; 1.44 1.90 14.87; -1.55 7.71 6.00; 2.42 4.74 7.65; -1.54 7.72 9.37; 2.40 4.74 11.15; -1.53 7.72 12.87; 2.30 4.58 14.52; 1.43 6.72 6.00; 0.44 8.71 7.65; 1.43 6.73 9.35; 0.45 8.71 11.17; 1.38 6.72 12.88; 0.53 8.82 14.53; 0.44 3.75 6.00; -0.55 5.73 7.65; 0.44 3.76 9.36; -0.56 5.74 11.16; 0.43 3.72 12.81; -0.76 5.72 14.70"}, "run_times": ["structure search with the learned potential PET-MAD and D3 (120 atoms): 222 s on 16 vCPUs (Intel Xeon).", "r²SCAN+rVV10 relaxation of the stack in our DFT code (120 atoms): 1,103 s on 16 vCPUs (AMD EPYC).", "r²SCAN+rVV10 gating of the stack with frozen ions in our DFT code (120 atoms): 486 s on 16 vCPUs (AMD EPYC).", "r²SCAN+rVV10 gating of the stack with relaxed ions in our DFT code (120 atoms): 1,777 s on 32 vCPUs (AMD EPYC).", "r²SCAN+rVV10 dielectric response of the bulk crystal in our DFT code (12 atoms): 39 s on 16 vCPUs (AMD EPYC)."]}